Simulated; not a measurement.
{"formula": "Hf2AuSb3", "space_group": "P-4m2", "property": "optical response and colour of a metal", "method": {"name": "r²SCAN", "program": "dft", "known_error": "In our tests on 21 metals, its reflectance near 633 nm missed the measured one by 4 percentage points in the median, but by 19 to 28 in copper, TiN and AuAl₂, and in an earlier test by 38 in VN."}, "notes": ["The spectrum is that of independent particles, without local fields or spin–orbit coupling. The free electrons' damping isn't calculated, but taken as 0.1 eV. The transitions between bands are smeared by 0.1 eV, and their lifetimes, which would smooth peaks and dips, are left out.", "A reflectance is a flat surface's at normal incidence, and the colour is that of its mirror reflection in daylight. They and ε are means over polarisations. The film is free-standing and has that mean ε, and the sunlight is AM1.5G. The sphere is far smaller than the wavelength, and a value for a range is a mean over photon energy. The dip is the lowest clear local minimum from 390 to 750 nm, and its place is only rough.", "The lowest plasmon is taken as the first energy at which ε₁ rises through zero with an ε₂ under 2, or under 5 if that zero is sharp. The strongest peak of energy loss can lie far higher. Over 8 eV ε₁ often grazes zero, so the plasmon can be many eV wide, and another zero could have counted. Its energy hasn't been tested against measurement."], "structure": {"cell": {"a": 3.983, "c": 8.576}, "sites": [["Hf", "2g", 0, 0.5, 0.2681], ["Au", "1a", 0, 0, 0], ["Sb", "1b", 0.5, 0.5, 0], ["Sb", "2g", 0, 0.5, 0.6232]], "relaxed_in": "r²SCAN", "starting_structure": "a calculated one, made by putting other elements into a structure from the Materials Project or the Crystallography Open Database and relaxing it with the learned potential PET-OMat"}, "values": {"unscreened_plasma_energy_of_free_electrons_eV": 4.42, "least_unscreened_plasma_energy_over_polarisations_eV": 2.39, "polarisation_of_plasmon_and_onset": "across c", "lowest_plasmon_eV": 16.78, "interband_onset_eV": null, "reflectance_percent": {"450 nm": 41, "550 nm": 43, "633 nm": 55, "650 nm": 56}, "permittivity_at_633_nm": {"ε1": -2.2, "ε2": 19}, "dip_in_reflectance": {"wavelength_nm": 520, "reflectance_percent": 40}, "interband_ε2": {"0.5 eV": 36, "0.75 eV": 36, "1 eV": 27, "1.25 eV": 19, "1.5 eV": 17, "2 eV": 17, "3 eV": 16, "5 eV": 12}, "plasmonic_quality_−ε1/ε2_at_633_nm": 0.12, "colour_CIELAB": {"L*": 73, "a*": 8, "b*": 4, "C*": 9}, "sunlight_absorbed_by_an_opaque_piece_percent": 46, "daylight_through_a_10_nm_film_percent": 32, "width_of_hyperbolic_range_eV": 0.0, "absorption_of_a_small_sphere_in_water_um2_per_um3": {"400 to 700 nm": 13, "700 to 1350 nm": 6.0}, "mean_interband_ε2_from_800_to_2500_nm": 26}, "ground_state": {"method": "r²SCAN", "program": "dft", "energy_above_hull_meV_per_atom": 29, "magnetic_order": "none"}, "notes_on_the_results": {"notes": ["The free electrons' plasma energy is 4.42 eV (5.1 across c and 2.4 along c). The plasmon is given for light polarised across c, where the crystal conducts best. That polarisation's ε₁ first rises through zero at 1.44 eV, but with an ε₂ of 14 that is too damped to count as a plasmon. The lowest zero that is sharp, or has little loss, is the plasmon at 16.78 eV.", "Up to 8 eV, the mean ε₂ of the transitions between bands has local peaks of 25 at 1.8 eV and 19 at 3.5 eV. For light polarised across c, the ε₂ of the transitions between bands is already over 1 at 0.3 eV, the lowest energy that is looked at, so no onset is given. A clear window, in which it stays under 1 just above the plasmon, is looked for only where the plasmon lies under 5 eV.", "At 633 nm, depending on the polarisation, it reflects 53% across c and 60% along c, a contrast of 7 points.", "Between 0.5 and 5 eV, a small sphere of it in water absorbs with its most prominent peak at 2.27 eV, where its cross-section for each volume is 16 μm² per μm³ and ε is 1.4 + 12i for the polarisation that absorbs most. By 5 eV that cross-section has risen further, to 42. The sphere's plasmon needs ε₁ near −3.5 and a small ε₂.", "From 0.34 eV to 1.44 eV, ε₁ is negative for one polarisation and positive for another, and that is the widest of several such stretches. But to count as hyperbolic it has to be larger in size than ε₂ in both, and no such range is 0.05 eV wide. Within that stretch it comes nearest at 0.68 eV, where ε is −34 + 45i across c and 19 + 34i along c."]}, "run_times": {"this_property": ["r²SCAN single point with independent-particle optics (6 atoms, 432 k-points, 49 empty bands, k·p interpolation between the k-points): 45 min on 4 vCPUs (Intel Xeon Platinum 8259CL)."]}}